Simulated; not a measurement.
{"material": "amorphous SiO₂/largely crystalline HfO₂ with an oxide layer of 75% Ag and 25% B", "family": "dipole layers between amorphous silica and largely crystalline hafnia", "design": {"dopant": "B", "codopant": "Ag", "share": 75}, "added_cations_1e14_per_cm2": {"Ag": 5.44, "B": 1.81}, "method": "Learned potentials made this structure. NEP89 quenched the two films, and PET-MAD relaxed them, and then, with every mass set to 25 u, melted the middle of the stack at 5000 K, held it at 3200 K for 4.5 ps, cooled it to 1400 K in 9 ps and then to 100 K, and relaxed it. r²SCAN at 500 eV (PAW, Γ point, dipole correction) then relaxed it for up to 12 steps, towards 0.12 eV/Å. Atoms tagged 0 stayed where the potentials put them, and those tagged 2 moved as one body. The undoped stacks' and crystalline oxides' values were calculated beforehand in the DFT code, with the same PAW files. A threshold shift is the vacuum step of a blank, which is the same stack with a layer of HfO₂, less this stack's.", "check_against_measurements": "This method missed its check: for six elements, differences between mean shifts were 0.32 V off, where 0.25 was allowed and predicting no change gives 0.44. That supports a large change's direction, and not its size. The other quantities are unchecked. No measured shift was compared for Ag. No measured shift was compared for B.", "limits": "There is no silicon channel, gate metal or fixed charge, and the layer was put at the interface by hand. The potentials have no explicit long-range electrostatics. PET-MAD's energies favour large dipoles more than r²SCAN's do, so it probably exaggerates differences between layers. The slab's free faces can set its gap. The melt's height is fixed by an assumed volume for each oxide, which the added thickness mostly repeats.", "note": "This is one small glass. Its step scatters from glass to glass by 0.6 to 1.2 V, depending on the layer, so only the mean of many is a prediction. A state's shares are as the DFT code divides it among the atoms, and another division would give other shares.", "zero_of_the_shifts": "The blank only adds HfO₂ to HfO₂, which should shift nothing, yet its vacuum step lies 0.26 ± 0.05 V from that of the stack with no layer, for an unknown cause. So the zero of these shifts is unsure by about that much, and those from the blank were mostly more negative than the measured ones.", "threshold_shift_of_all_cells_V": {"mean": -0.777, "standard_error": 0.094, "cells": 124, "mean_from_the_stack_with_no_layer": -0.51}, "r2SCAN": {"vacuum_step_hafnia_less_silica_eV": -1.146, "slab_gap_eV": 2.538, "highest_filled_state_shares": {"O": 0.42, "Si": 0.0, "Hf": 0.05, "B": 0.0, "Ag": 0.53}, "lowest_empty_state_shares": {"O": 0.42, "Si": 0.02, "Hf": 0.06, "B": 0.01, "Ag": 0.49}, "threshold_shift_V": -0.514, "largest_force_left_eV_per_angstrom": 0.112, "dopants": {"Ag": {"effective_coordination_number": 3.52, "oxygen_bond_angstrom": 2.367, "share_of_its_oxygens_on_Si": 0.21, "share_of_its_oxygens_on_Hf": 0.79}, "B": {"effective_coordination_number": 2.96, "oxygen_bond_angstrom": 1.383, "share_of_its_oxygens_on_Si": 0.0, "share_of_its_oxygens_on_Hf": 1.0}}, "Si_O_Si_bridges": 47, "oxygens_on_one_Si": 3, "O_O_bonds": 0}, "structure_from_the_learned_potentials": {"cell_angstrom": [10.5, 10.5, 29.0], "elements": "O O O O O O Si O O O O Si O Si O O O O O O Si Si O O O Si O O Si Si O O Si O O O Si Si O O O Si O Si O Si O O O O O Si Si Si O O Si Si O Si O Si O Si O O O Si O O O Si O Hf Hf O O Hf O Hf Hf O O Hf O O Hf O O O O O Hf Hf Hf O O O O O O Hf O Hf O O O Hf O Hf O Hf Hf Hf O O Hf O O O O O O Hf O O O O O O O O Hf O O O Hf Hf O O Hf Hf O O O B O Ag Ag O O Ag O Ag O Ag B Ag", "tags": "01110010100100101010101110010100001011001011010001100111001001001101110112221122112222222111111122212222122211122111112121111222112112212122211111111111111111", "positions_angstrom": [[5.513, 0.102, 5.749], [9.61, 0.571, 9.943], [0.01, 6.396, 12.35], [6.4, 7.245, 10.443], [1.048, 9.253, 6.512], [4.401, 6.578, 8.637], [4.332, 3.696, 9.84], [0.268, 1.223, 5.708], [5.823, 1.224, 12.757], [9.171, 1.807, 7.694], [7.974, 6.078, 5.58], [4.94, 2.589, 12.561], [6.774, 4.021, 6.558], [9.333, 6.546, 8.321], [8.163, 0.27, 12.114], [2.059, 8.61, 8.826], [9.788, 8.8, 11.219], [5.366, 3.629, 8.64], [9.376, 6.576, 9.938], [2.837, 3.448, 9.199], [5.142, 7.68, 9.533], [8.251, 4.642, 6.358], [4.602, 5.096, 10.65], [8.115, 7.192, 12.317], [1.34, 5.175, 13.936], [6.03, 10.327, 8.763], [4.247, 4.987, 6.595], [6.31, 0.222, 10.289], [10.263, 1.562, 8.846], [2.465, 8.392, 10.416], [8.074, 7.434, 7.767], [4.642, 2.486, 6.34], [9.298, 1.867, 6.074], [9.106, 3.44, 5.636], [0.12, 0.508, 12.419], [2.879, 0.58, 6.248], [6.601, 0.099, 11.867], [1.562, 5.77, 12.244], [4.71, 0.629, 8.222], [7.489, 8.835, 5.653], [2.394, 0.283, 13.577], [4.408, 0.924, 6.632], [2.043, 7.036, 11.204], [1.717, 0.502, 12.129], [7.22, 0.104, 7.709], [4.806, 5.356, 12.226], [5.75, 8.758, 8.526], [9.016, 5.047, 7.747], [2.831, 7.26, 6.692], [2.015, 1.864, 11.284], [2.021, 9.737, 11.173], [1.318, 0.357, 6.628], [1.547, 7.996, 7.419], [1.652, 3.162, 10.353], [3.29, 5.443, 12.803], [1.459, 4.435, 11.309], [7.268, 7.373, 6.333], [4.265, 6.544, 7.015], [6.204, 9.122, 12.416], [5.257, 3.793, 7.027], [1.049, 0.831, 8.165], [6.601, 7.596, 12.008], [5.643, 7.14, 6.373], [7.098, 10.354, 6.097], [4.595, 2.562, 10.976], [4.087, 8.395, 10.511], [0.276, 7.023, 7.701], [9.55, 10.388, 11.396], [5.572, 6.645, 12.801], [0.269, 2.912, 9.564], [8.124, 0.929, 5.436], [9.486, 7.216, 11.429], [3.947, 4.466, 18.021], [0.431, 1.916, 23.134], [0.432, 7.171, 23.132], [5.684, 3.069, 23.555], [2.019, 9.889, 19.897], [5.902, 3.567, 18.21], [9.186, 8.321, 23.556], [9.183, 9.756, 22.028], [0.498, 0.773, 19.381], [9.196, 10.444, 19.871], [2.177, 8.318, 23.558], [7.431, 7.172, 23.137], [7.431, 0.667, 21.547], [3.931, 0.667, 21.545], [2.182, 4.505, 22.035], [5.682, 8.32, 23.564], [9.182, 5.878, 23.505], [5.623, 4.646, 19.952], [5.501, 1.848, 19.271], [3.487, 1.684, 17.473], [5.535, 8.947, 17.709], [1.845, 8.669, 18.095], [7.312, 0.601, 19.385], [3.949, 5.808, 15.506], [7.435, 3.393, 21.74], [3.932, 5.918, 21.55], [0.435, 5.91, 21.552], [7.385, 9.715, 17.924], [0.433, 3.384, 21.743], [3.931, 7.169, 23.136], [5.679, 0.629, 23.502], [2.181, 9.754, 22.027], [7.814, 2.358, 18.481], [0.432, 8.634, 21.734], [2.185, 5.876, 23.506], [5.683, 4.509, 22.031], [5.29, 0.347, 16.548], [3.84, 0.661, 19.399], [0.65, 5.047, 17.696], [5.681, 9.757, 22.033], [9.186, 4.507, 22.034], [9.113, 3.79, 17.983], [5.34, 7.228, 18.734], [9.396, 4.855, 19.755], [2.162, 3.386, 18.158], [5.628, 9.908, 19.845], [2.18, 3.066, 23.563], [1.923, 3.538, 16.027], [3.932, 3.392, 21.746], [9.474, 6.748, 15.818], [2.277, 1.95, 19.628], [4.054, 5.901, 19.46], [7.345, 4.815, 17.637], [9.181, 0.626, 23.5], [3.933, 8.64, 21.747], [0.431, 0.66, 21.549], [3.743, 2.639, 13.635], [0.191, 2.494, 18.347], [7.431, 5.919, 21.552], [4.995, 7.858, 16.039], [3.09, 4.268, 14.637], [9.182, 3.068, 23.56], [5.68, 5.878, 23.505], [2.138, 4.661, 19.871], [7.432, 1.923, 23.13], [0.571, 6.079, 19.471], [7.431, 8.64, 21.746], [2.18, 0.624, 23.499], [3.931, 1.919, 23.131], [0.148, 5.264, 15.69], [2.429, 7.128, 19.301], [0.066, 7.761, 18.594], [5.326, 2.744, 16.42], [4.709, 1.575, 16.752], [2.579, 7.608, 16.329], [1.529, 1.105, 15.816], [4.457, 0.058, 14.542], [9.427, 3.839, 15.996], [3.688, 9.56, 18.105], [2.152, 9.052, 14.795], [0.8, 10.335, 17.604], [8.805, 8.287, 17.188], [5.62, 4.068, 12.832], [7.07, 6.466, 16.057], [3.859, 7.086, 15.952], [7.542, 6.639, 19.345]]}, "structure_after_r2SCAN": {"cell_angstrom": [10.5, 10.5, 29.0], "elements": "O O O O O O Si O O O O Si O Si O O O O O O Si Si O O O Si O O Si Si O O Si O O O Si Si O O O Si O Si O Si O O O O O Si Si Si O O Si Si O Si O Si O Si O O O Si O O O Si O Hf Hf O O Hf O Hf Hf O O Hf O O Hf O O O O O Hf Hf Hf O O O O O O Hf O Hf O O O Hf O Hf O Hf Hf Hf O O Hf O O O O O O Hf O O O O O O O O Hf O O O Hf Hf O O Hf Hf O O O B O Ag Ag O O Ag O Ag O Ag B Ag", "tags": "01110010100100101010101110010100001011001011010001100111001001001101110112221122112222222111111122212222122211122111112121111222112112212122211111111111111111", "positions_angstrom": [[5.513, 0.102, 5.749], [9.569, 0.605, 9.942], [0.02, 6.451, 12.307], [6.363, 7.214, 10.446], [1.048, 9.253, 6.512], [4.401, 6.578, 8.637], [4.333, 3.666, 9.84], [0.268, 1.223, 5.708], [5.716, 1.142, 12.763], [9.171, 1.807, 7.694], [7.974, 6.078, 5.58], [4.84, 2.51, 12.53], [6.774, 4.021, 6.558], [9.333, 6.546, 8.321], [8.112, 0.246, 12.135], [2.059, 8.61, 8.826], [9.746, 8.826, 11.179], [5.366, 3.629, 8.64], [9.358, 6.577, 9.93], [2.837, 3.448, 9.199], [5.128, 7.69, 9.532], [8.251, 4.642, 6.358], [4.635, 5.045, 10.672], [8.11, 7.189, 12.297], [1.302, 5.197, 13.83], [6.03, 10.327, 8.763], [4.247, 4.987, 6.595], [6.307, 0.187, 10.296], [10.263, 1.562, 8.846], [2.466, 8.419, 10.413], [8.074, 7.434, 7.767], [4.642, 2.486, 6.34], [9.298, 1.867, 6.074], [9.106, 3.44, 5.636], [0.073, 0.532, 12.392], [2.879, 0.58, 6.248], [6.551, 0.057, 11.88], [1.578, 5.778, 12.224], [4.71, 0.629, 8.222], [7.489, 8.835, 5.653], [2.325, 0.294, 13.511], [4.408, 0.924, 6.632], [2.087, 7.078, 11.235], [1.666, 0.541, 12.067], [7.22, 0.104, 7.709], [4.802, 5.264, 12.261], [5.75, 8.758, 8.526], [9.016, 5.047, 7.747], [2.831, 7.26, 6.692], [1.95, 1.892, 11.222], [1.98, 9.774, 11.119], [1.318, 0.357, 6.628], [1.547, 7.996, 7.419], [1.622, 3.202, 10.311], [3.291, 5.392, 12.801], [1.43, 4.499, 11.22], [7.268, 7.373, 6.333], [4.265, 6.544, 7.015], [6.164, 9.066, 12.42], [5.257, 3.793, 7.027], [1.049, 0.831, 8.165], [6.585, 7.543, 12.008], [5.643, 7.14, 6.373], [7.098, 10.354, 6.097], [4.613, 2.493, 10.923], [4.089, 8.442, 10.499], [0.276, 7.023, 7.701], [9.495, 10.406, 11.386], [5.628, 6.537, 12.83], [0.246, 2.943, 9.512], [8.124, 0.929, 5.436], [9.472, 7.243, 11.406], [3.361, 4.446, 17.664], [-0.138, 1.952, 22.705], [-0.137, 7.207, 22.703], [5.115, 3.105, 23.126], [1.47, 9.898, 19.468], [5.336, 3.601, 17.834], [8.616, 8.356, 23.128], [8.613, 9.792, 21.599], [-0.067, 0.772, 18.95], [8.624, 10.491, 19.451], [1.608, 8.354, 23.129], [6.862, 7.208, 22.708], [6.862, 0.703, 21.118], [3.362, 0.702, 21.116], [1.613, 4.541, 21.606], [5.113, 8.356, 23.136], [8.613, 5.914, 23.076], [5.084, 4.701, 19.51], [4.939, 1.906, 18.904], [2.905, 1.697, 17.106], [5.005, 8.988, 17.329], [1.3, 8.664, 17.672], [6.766, 0.636, 18.928], [3.797, 5.832, 15.395], [6.866, 3.429, 21.312], [3.363, 5.954, 21.121], [-0.134, 5.945, 21.124], [6.888, 9.678, 17.516], [-0.136, 3.42, 21.314], [3.362, 7.205, 22.708], [5.11, 0.665, 23.073], [1.612, 9.79, 21.598], [7.229, 2.385, 17.987], [-0.138, 8.669, 21.305], [1.615, 5.912, 23.078], [5.114, 4.545, 21.602], [4.84, 0.524, 16.3], [3.285, 0.678, 18.969], [0.133, 5.051, 17.321], [5.112, 9.793, 21.604], [8.616, 4.543, 21.605], [8.566, 3.829, 17.502], [4.737, 7.225, 18.234], [8.811, 4.891, 19.298], [1.564, 3.383, 17.813], [5.077, 9.938, 19.391], [1.611, 3.102, 23.134], [1.476, 3.504, 15.719], [3.363, 3.428, 21.317], [9.305, 6.903, 15.418], [1.697, 1.946, 19.252], [3.46, 5.922, 19.038], [6.769, 4.825, 17.179], [8.612, 0.662, 23.072], [3.364, 8.676, 21.319], [-0.138, 0.695, 21.12], [3.523, 2.615, 13.428], [-0.405, 2.503, 17.951], [6.862, 5.955, 21.124], [4.483, 8.067, 15.565], [3.01, 4.132, 14.662], [8.613, 3.104, 23.131], [5.111, 5.914, 23.076], [1.568, 4.697, 19.48], [6.863, 1.959, 22.701], [-0.009, 6.118, 19.059], [6.862, 8.676, 21.317], [1.611, 0.66, 23.07], [3.362, 1.955, 22.702], [-0.178, 5.308, 15.301], [1.864, 7.157, 18.91], [-0.493, 7.808, 18.211], [4.539, 2.907, 15.928], [4.101, 1.652, 16.362], [2.145, 7.495, 15.996], [1.064, 1.029, 15.418], [4.371, -0.457, 14.224], [8.947, 3.983, 15.549], [3.132, 9.585, 17.658], [1.69, 8.937, 14.426], [0.253, 10.335, 17.187], [8.24, 8.268, 16.632], [5.572, 3.953, 12.872], [6.535, 6.36, 15.521], [3.466, 7.115, 15.643], [6.994, 6.672, 18.871]]}, "run_times": ["melt and quench of 2 cells with the learned potential PET-MAD, 64 runs (158 atoms): 3,214 to 6,331 s each on 4 vCPUs (AMD EPYC, Intel Xeon).", "r²SCAN relaxation, 126 runs (158 atoms): 135 to 856 s each on 16 vCPUs (AMD EPYC, Intel Xeon).", "HSE06 single point, 4 runs (158 atoms): 378 to 540 s each on 16 vCPUs (AMD EPYC)."]}